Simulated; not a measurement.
{"fragment": "H2", "formula": "H2", "covered_by": "I*, 9 in the cell, or 6.5 a nm²", "face": "Al₃Ta(110)", "about": "Part of a network of reactions for the thermal atomic layer deposition of Al3Ta on itself. The slab was cut from the crystal at rev-vdW-DF2's lattice (a = 3.846, c = 8.550 Å), and is 8.1 Å thick, with its lowest 57% of atoms held and Al outermost. In rev-vdW-DF2 it had the lowest surface energy of 23 endings of 9 low-index faces that aren't polar, each in its smallest cell, at chemical potentials midway between those of the film's equilibria with its two neighbouring solids. In rev-vdW-DF2's tests of this slab with Cl, CO and an adatom, a finer k-mesh than the energies' moved an energy of adsorption by up to 0.01 eV (0.7%), a wider cell (where the site was the same) by 0.01 eV (0.6%), and more held layers by 0.04 eV (2.3%), where the percentages are of those energies' mean size.", "method": "Plane-wave PAW DFT in our DFT code. rev-vdW-DF2 made the structures and vibrations, from starts that learned potentials proposed, and r²SCAN+rVV10, optB88-vdW and RPBE are single points on those structures. optB88-vdW is close kin to rev-vdW-DF2, so their agreement shows little. RPBE has no dispersion, so it binds large fragments too weakly, to the slab and to each other. A star marks what is adsorbed. Energies are electronic, with no zero-point energy unless they say so. PET-MAD ran with D3 dispersion. The slab is Al66Ta18, with its lowest 48 atoms held, in a cell of 1.40 nm² by 27.5 Å, with a dipole correction. Its k-mesh is 2×2 shifted for structures and 3×3 for energies, which are extrapolated from a Gaussian smearing of 0.2 eV. Each energy had a search for lower electronic states. rev-vdW-DF2's also tested for a magnet, and the other methods have spin only where it found one. In a bond or a structure the slab's atoms are marked (s) and the layer's (l), and z is from the slab's highest atom under the layer alone. Atoms count as bonded within 1.22 times the sum of their covalent radii plus 0.1 Å, and hollows of different stacking aren't told apart. Wavenumbers are with the slab held still, so by the reduced mass the stretch of a bond to one of its atoms is too low, by up to about half where that atom is much the lighter. The layer is held still too, so the stretch of a heavy atom's bond to one of its light atoms can be several times too low. The layer's copies are spectators, and whatever the equation names is added to them. Every structure has that same count, which stay whole on the slab but are arranged anew, and its energy is taken against the layer alone, as its own search arranged it, which needn't be the lowest way. What is added can squeeze the spectators into the rest of a small cell, which can cost more than on a wide face at this coverage. Only a metal atom that is added, bare or in a complex, may bond to spectators, and not if one of its ligands is their like. Any other bond to one counts as another species, and so as another step. Whether such a layer would form, or last at a process's temperature, isn't tested here.", "the_layer_alone_in_rev-vdW-DF2": {"copies_by_their_bonds": {"I to 2 Al": 4, "I to 1 Al": 3, "I to 2 Al and 1 Ta": 2}}, "known_errors": ["Against 9 binding energies of H, O and small molecules on Ru, Rh and Ir, derived from measurements, the mean absolute error was 0.33 eV (29% of the mean size) in rev-vdW-DF2, 0.49 (43%) in r²SCAN+rVV10, 0.33 (29%) in optB88-vdW and 0.29 (25%) in RPBE. In rev-vdW-DF2, all of them were too strong. RPBE's error is mostly that of NH₃ and two alkanes, which it binds too weakly or not at all. In rev-vdW-DF2, 7 differences between them of over 0.2 eV (0.61 on average) were 25% off, and 100% had the right sign. So rev-vdW-DF2 missed our pass mark (0.2 eV and 25%, with differences under 50% off and 85% right in sign). Trends between faces are barely tested. No measured case had a halogen, a precursor or a large ligand, or was on Mo or a compound.", "That check is of clean faces. Among spectators only two values were checked, water's binding among O on Ru and CO's barrier to burning among O on Rh (with 0.44 of a layer, against the measured 0.5), and the mean absolute error was 0.18 eV (20% of the mean size) in rev-vdW-DF2, 0.33 (37%) in r²SCAN+rVV10, 0.18 (21%) in optB88-vdW and 0.27 (30%) in RPBE. These are too few for a pass.", "A lower arrangement may exist. A fragment that is no step's reactant has seldom had such a start.", "Of 161 random states and tops on covered faces, a search twice as long from another seed found one lower by over 0.1 eV for 29 (18%), by 1.12 eV at most, and only a higher one for 25. It found one for 1 of the 2 that had none.", "In 14 random cases with no spin in the narrower cells, VASP's r²SCAN+rVV10 gave the saddles' heights over their two ends within 0.008 eV of this program's on average (1.0% of their mean size), and 0.04 eV at worst."], "search": "The learned potential PET-MAD relaxed 56 starts, and then 32 changes to the lowest. The starts brought the free molecule down onto the layer or into a hole in it, or took its poses from the clean face, so a lower form may lie behind a barrier. Some were set aside, as one of the slab's atoms left its site (2 starts); it left the surface (1 start). Another learned potential relaxed the lowest again. DFT relaxed 5 of the proposed structures.", "reaction": "H2(g) → H2*", "its_energy_eV": {"covered": {"rev-vdW-DF2": -0.05, "r²SCAN+rVV10": -0.05, "optB88-vdW": -0.07, "RPBE": 0.01, "range": "0.08 eV, of values near zero (0.02 eV without RPBE)", "signs": "too near zero to tell"}, "clean": {"rev-vdW-DF2": -0.06, "r²SCAN+rVV10": -0.05, "optB88-vdW": -0.07, "RPBE": 0.01}}, "rise_from_the_clean_face_eV": {"rev-vdW-DF2": 0.01, "r²SCAN+rVV10": 0.01, "optB88-vdW": 0.0, "RPBE": 0.0, "range": "0.01 eV, of values near zero (0.01 eV without RPBE)", "signs": "too near zero to tell"}, "in_rev-vdW-DF2": {"bonded": "it lies clear of the slab", "bonded_on_the_clean_face": "no bond to the slab", "bonds_to_the_slab_Å": "none, and the nearest contact is 5.38 Å", "own_bonds_Å": {"H1–H2": 0.75}, "bader_charge_e": -0.01, "bader_charges_e": {"H1": -0.01, "H2": -0.01}, "work_function_eV": {"the_layer_alone": 5.19, "with_it": 5.19}, "wavenumbers_cm-1": "24i 121 125 133 162 4277", "to_the_nearest_spectators_Å": ["H1–I(l) 3.77", "H2–I(l) 3.77", "H1–I(l) 3.80"], "structure_Å": "H1 0.00 0.00 4.87; H2 0.27 0.70 4.87; I(l) -0.82 -2.70 2.37; I(l) 1.05 3.42 2.38; I(l) 2.57 -0.79 2.17"}, "run_times": ["a search for a fragment's layers with the learned potential PET-MAD (102 atoms): 1,970 s on 16 vCPUs (AMD EPYC).", "anneals by molecular dynamics, and relaxations with a learned potential, and not DFT (93 atoms): 127 s on one shared H100.", "relaxations with a learned potential, and not DFT, 2 runs (93 to 95 atoms): 1 to 2 s each on one shared H100.", "rev-vdW-DF2 relaxation of a slab in our DFT code, 10 runs (93 to 95 atoms): 56 to 473 s each on 16 vCPUs (AMD EPYC, Intel Xeon).", "rev-vdW-DF2 single point on a slab in our DFT code, with a search for lower electronic states, 4 runs (93 to 95 atoms): 32 to 364 s each on 16 vCPUs (AMD EPYC, Intel Xeon).", "a search for a fragment's poses with the learned potential PET-MAD (86 atoms): 102 s on 16 vCPUs (AMD EPYC).", "a search for a fragment's poses among spectators with the learned potential PET-MAD (95 atoms): 285 s on 16 vCPUs (AMD EPYC).", "r²SCAN+rVV10 single point on a slab in our DFT code, with a search for lower electronic states, 2 runs (93 to 95 atoms): 182 to 497 s each on 16 vCPUs (AMD EPYC, Intel Xeon).", "optB88-vdW single point on a slab in our DFT code, with a search for lower electronic states, 2 runs (93 to 95 atoms): 88 to 100 s each on 16 vCPUs (Intel Xeon).", "RPBE single point on a slab in our DFT code, with a search for lower electronic states, 2 runs (93 to 95 atoms): 115 to 171 s each on 16 vCPUs (Intel Xeon).", "rev-vdW-DF2 force constants of an adsorbate by finite differences in our DFT code (95 atoms): 376 s on 16 vCPUs (Intel Xeon)."]}